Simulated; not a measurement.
{"formula": "ZrOF2", "space_group": "Pca2_1", "property": "piezoelectric response", "method": {"name": "r²SCAN+rVV10, from the Berry phases and stresses of strained cells, the Born charges and the vibrations at Γ, at 0 K, with the response to a field in r²SCAN", "program": "dft", "known_error": "In our tests of r²SCAN on three crystals like wurtzite, d₃₃ was 2 to 20% from the measured one, and a soft crystal's coefficients, or those whose electrons' and atoms' parts largely cancel, can be much further off."}, "notes": ["The coefficients are the independent ones of one domain, in Voigt's notation, with x along a and y in the plane of a and b. e is for a held strain, and d for a free crystal. Both change sign in the inverted crystal.", "The remaining notes are on the crystal's structure and ground state.", "The gap of a halide in r²SCAN+rVV10 is typically 25 to 35% too narrow, by our tests."], "values": {"largest_longitudinal_e_C_per_m2": null, "largest_longitudinal_d_pC_per_N": null, "largest_shear_d_pC_per_N": null, "size_of_hydrostatic_d_pC_per_N": null, "largest_longitudinal_g_mV_m_per_N": null, "largest_thickness_coupling_k2_percent": null, "largest_shear_thickness_coupling_k2_percent": null, "largest_clamped_film_e31f_C_per_m2": null, "largest_harvesting_figure_GPa": null, "e_C_per_m2": null, "d_pC_per_N": null}, "structure": {"cell": {"a": 5.267, "b": 7.444, "c": 4.997}, "sites": [["Zr", "4a", 0.0247, 0.1815, 0], ["O", "4a", 0.1449, 0.0388, 0.3427], ["F", "4a", 0.1831, 0.3361, 0.6978], ["F", "4a", 0.2063, 0.7037, 0.7941]], "relaxed_in": "r²SCAN+rVV10", "starting_structure": "a calculated one from the Open Quantum Materials Database"}, "ground_state": {"method": "r²SCAN+rVV10", "program": "dft", "energy_above_hull_meV_per_atom": 52, "magnetic_order": "none"}, "notes_on_the_results": {"notes": ["No reliable coefficients were found. With the atoms free, the lowest eigenvalue of the elastic constants, which counts a shear's constant twice, is −17.8 GPa, and still −10.0 GPa with the vibrations and strains stiffened by their likely error, so in this method the structure is mechanically unstable. The lowest eigenvalue belongs to the strain ε₆, with x along a and y in the plane of a and b. What the strained cells gave in r²SCAN+rVV10 follows. Those numbers are for a cell that is held in this shape, and don't count as results. Elastic constants, with the atoms free and no field: C₁₁ = 189, C₁₂ = 6.0, C₁₃ = 73.2, C₂₂ = 60.2, C₂₃ = 5.1, C₃₃ = 230, C₄₄ = −4.6, C₅₅ = 83.2 and C₆₆ = −8.9 GPa. Piezoelectric stress coefficients, with x along a and y in the plane of a and b: e₁₅ = 0.01, e₂₄ = −0.01, e₃₁ = −0.57, e₃₂ = −0.28 and e₃₃ = −0.51 C/m²."]}, "run_times": {"this_property": ["r²SCAN+rVV10 finite-difference Γ-point phonons with their ground state (16 atoms, 75 k-points): 2.1 min on 16 vCPUs (Intel Xeon).", "r²SCAN DFPT permittivity and Born charges with their ground state (16 atoms, 75 k-points, further k-points of its own for the field's response): 9 s on 16 vCPUs (AMD EPYC).", "r²SCAN+rVV10 single point with Berry-phase polarisation, 7 runs (16 atoms, 100 k-points): 12 to 15 s each on 4 vCPUs (AMD EPYC), summing to 96 s.", "Together these used 43 vCPU-minutes."]}}